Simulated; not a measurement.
{"formula": "K6OBr2Cl2", "space_group": "C2/m", "property": "effective masses", "method": {"name": "r²SCAN+rVV10 without spin–orbit coupling or phonons, as the bare bands' conductivity masses, averaged over each edge's carriers at 300 K", "program": "The DFT code and BoltzTraP2 26.3.1", "known_error": "We have no test on bands as narrow as its holes', whose masses depend strongly on the functional, and whose real carriers often hop as small polarons, while in our tests the electrons' masses of 12 semiconductors were 8% off HSE06's."}, "notes": ["A carrier's mass is the harmonic mean over directions.", "The distance to the next band is the least at one k-point, among the states within 0.1 eV of the edge.", "A density-of-states mass gives the effective density of states at 300 K, and can lie under the conductivity mass where a band isn't parabolic.", "Values are capped at 50 mₑ. A heavier mass is only rough, and the interpolation's noise can make it far too light.", "Coordinates of k are in the reciprocal axes of the conventional cell.", "The remaining notes are on the crystal's structure and ground state.", "The gap in r²SCAN+rVV10 is typically 20 to 30% too narrow, by our tests."], "values": {"electron_mass_mₑ": 0.58, "electron_masses_by_direction_mₑ": {"along b": 0.53, "at 9° from a": 0.58, "at 9° from the normal to the ab plane": 0.63}, "electron_density_of_states_mass_mₑ": 0.56, "effective_density_of_conduction_states_at_300_K_per_cm3": 1.1e+19, "conduction_bottom_at": "Γ", "distance_to_the_next_conduction_band_eV": 2.17, "hole_mass_mₑ": "over 50", "hole_masses_by_direction_mₑ": {"at 5° from [10−1]": "over 50", "at 5° from [101]": "over 50", "along b": "over 50"}, "hole_density_of_states_mass_mₑ": 29, "effective_density_of_valence_states_at_300_K_per_cm3": 4e+21, "valence_top_at": "zone-boundary point k = (0, 1, 0)", "distance_to_the_next_valence_band_eV": 0.03}, "structure": {"cell": {"a": 7.776, "b": 12.718, "c": 7.76, "beta": 109.79}, "sites": [["K", "4i", 0.1991, 0, 0.7944], ["K", "8j", 0.2095, 0.1513, 0.2031], ["O", "2a", 0, 0, 0], ["Br", "4h", 0, 0.1829, 0.5], ["Cl", "4g", 0, 0.3428, 0]], "relaxed_in": "r²SCAN+rVV10", "starting_structure": "a calculated one from the Alexandria database"}, "ground_state": {"method": "r²SCAN+rVV10", "program": "dft", "energy_above_hull_meV_per_atom": 42, "magnetic_order": "none"}, "notes_on_the_results": {"notes": ["The valence band comes within 0.02 eV of its top at Γ too.", "Holes, whose edge lies at the zone-boundary point k = (0, 1, 0): 240 mₑ at 5° from [10−1], 390 at 5° from [101] and 450 along b, with a harmonic mean of 330. Their band comes within 0.02 eV of that edge at Γ, where the gap counts as direct. Their density-of-states mass, with all bands and valleys, is 29.2 mₑ. At the edge's own wavevector, the next band lies 0.09 eV lower. Among the states within 0.1 eV of the edge, that vertical distance falls to about 0.03 eV."]}, "run_times": {"this_property": ["r²SCAN+rVV10 single point with band energies, 5 runs (11 atoms, 3×3×3 k-mesh): from 4 s (bands at 52 k-points) to 18 s (bands at 320 k-points) on 16 vCPUs, summing to 46 s.", "BoltzTraP2, band interpolation and Boltzmann transport (11 atoms, 4 bands, 251 irreducible k-points): 3 s on 4 vCPUs (AMD EPYC).", "Together these used 12 vCPU-minutes."]}}